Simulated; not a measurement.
{"formula": "CuAu3Al2", "space_group": "Imma", "property": "relaxed structure and formation energy", "method": {"name": "r²SCAN", "program": "our DFT code", "known_error": "On alloys and other crystals with few anions or none in our tests, it missed measured formation enthalpies by 0.05 eV per atom and volumes by 1.5% on average. Its competing phases and elements may have used any of our builds. Put on one zero, their energies agreed within 0.13 meV per atom in nine of ten, but about one magnetic run in fifty ended in another state."}, "notes": ["A learned potential took the relaxation's first steps, and DFT finished it. No distortion of lower symmetry was looked for, except any that an order of spins or orbitals brings, so the crystal may be unstable against one.", "The values with spin–orbit coupling rest on a further run, with no atom moved. All the others leave it out. In our tests on six compounds, our DFT code and VASP differed by 0.01 eV per atom on average in the coupling's effect on the formation energy.", "The hull is built from a list of measured and predicted phases of these elements, in the same method. Most of those were relaxed by a learned potential and then loosely by DFT, which in a few left the potential's cell as it was.", "In our tests the cohesive energies of 22 transition metals missed by 0.4 eV per atom on average, and a compound carries its elements' errors in proportion.", "The states at the Fermi level are averaged over about 0.1 eV.", "A label such as Au1 counts that element's sites, in the structure's order.", "The formation energy is relative to fcc Cu, fcc Au and fcc Al.", "Our list of phases has no other structure of this formula, so none was compared."], "values": {"formation_energy_eV_per_atom": -0.261, "energy_above_hull_meV_per_atom": 57, "cohesive_energy_eV_per_atom": 3.82, "band_gap_eV": 0.0, "states_at_fermi_level_per_eV_per_atom": 0.23, "unenhanced_sommerfeld_coefficient_mJ_per_K2_per_mol_of_atoms": 0.54, "density_g_per_cm3": 12.7, "volume_Å3_per_atom": 15.44, "magnetic_order": "none", "formation_energy_with_spin_orbit_eV_per_atom": -0.281, "band_gap_with_spin_orbit_eV": 0.0, "states_at_fermi_level_with_spin_orbit_per_eV_per_atom": 0.23, "dimensions_of_bonding": 3, "is_polar": false, "nearest_neighbours_Å": {"Au–Al": 2.68, "Cu–Au": 2.72}, "neighbours": {"Cu": "8 Au (2 at 2.72, 4 at 2.73 and 2 at 2.75 Å), 4 Al (2 at 3.09 and 2 at 3.15 Å) and 2 Cu at 3.11 Å", "Au1": "6 Al (4 at 2.71 and 2 at 2.72 Å), 2 Cu at 2.75 Å and 6 Au (2 at 3.09 and 4 at 3.15 Å)", "Au2": "5 Al at 2.68 to 2.74 Å, 3 Cu (1 at 2.72 and 2 at 2.73 Å) and 6 Au at 3.03 to 3.18 Å", "Al1": "8 Au (2 at 2.68, 4 at 2.71 and 2 at 2.74 Å), 4 Al (2 at 3.09 and 2 at 3.20 Å) and 2 Cu at 3.15 Å", "Al2": "8 Au (4 at 2.70, 2 at 2.71 and 2 at 2.72 Å), 2 Cu at 3.09 Å and 4 Al (2 at 3.16 and 2 at 3.20 Å)"}, "lowest_mixture_of_other_formulas": [{"formula": "Au7Al4", "space_group": "P2_1/m", "share_of_atoms": 0.642, "formation_energy_eV_per_atom": -0.349, "structure_is_from": "our own calculations"}, {"formula": "Cu2AuAl", "space_group": "Pmmn", "share_of_atoms": 0.333, "formation_energy_eV_per_atom": -0.245, "structure_is_by_analogy": true}, {"formula": "AuAl2", "space_group": "Fm-3m", "share_of_atoms": 0.025, "formation_energy_eV_per_atom": -0.483, "structure_is_from": "the Materials Project"}], "energy_above_that_mixture_meV_per_atom": 57}, "structure": {"cell": {"a": 4.465, "b": 6.173, "c": 13.441}, "sites": [["Cu", "4e", 0, 0.25, 0.1693], ["Au", "4a", 0, 0, 0], ["Au", "8h", 0, 0.0045, 0.6657], ["Al", "4e", 0, 0.25, 0.4958], ["Al", "4e", 0, 0.25, 0.8332]], "relaxed_in": "r²SCAN", "before_relaxation": {"source": "a calculated one from the Alexandria database", "space_group": "Imma", "cell": {"a": 4.396, "b": 6.632, "c": 13.177}, "sites": [["Cu", "4e", 0, 0.25, 0.171], ["Au", "4a", 0, 0, 0], ["Au", "8h", 0, 0.0118, 0.6656], ["Al", "4e", 0, 0.25, 0.4889], ["Al", "4e", 0, 0.25, 0.8361]]}}, "notes_on_the_results": {"notes": ["No lower state came from starting with parallel spins."]}, "run_times": {"relaxation_and_ground_state": ["The learned potential PET-MAD, first guess at the structure, which DFT may not use (12 atoms): 12 s on 4 vCPUs (Intel Xeon).", "Our DFT code, r²SCAN single point, 5 runs (12 atoms): from 9 s (200 k-points, light settings) to 34 s (200 k-points, spin-polarised, light settings) on 4 vCPUs, summing to 1.9 min.", "Our DFT code, r²SCAN relaxation, 2 runs (12 atoms, 8 steps): 15 s (192 k-points) and 33 s (480 k-points) on 16 vCPUs (Intel Xeon).", "Our DFT code, r²SCAN single point with band energies (12 atoms, 243 k-points, bands at 220 k-points): 14 s on 16 vCPUs (Intel Xeon).", "Our DFT code, r²SCAN single point with density of states (12 atoms, 135 k-points, 1,080-point k-mesh for the density of states): 15 s on 16 vCPUs (Intel Xeon).", "Our DFT code, r²SCAN+SOC single point with density of states (12 atoms, 135 k-points, 1,080-point k-mesh for the density of states): 47 s on 16 vCPUs (Intel Xeon).", "Together these used 42 vCPU-minutes."]}}